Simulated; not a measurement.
{"formula": "BaGe2P2", "space_group": "P4_2mc", "property": "self-trapping of a carrier as a small polaron", "of": {"carrier": "electron"}, "method": {"name": "r²SCAN supercell at one k-point, searched from several distortions in PBEsol, with the carrier's self-interaction avoided by taking its energy from an orbital of the distorted, neutral cell and its forces from a run with a twentieth of it", "program": "VASP 6.6.1, with our DFT code for the permittivities", "known_error": "In 34 cases in oxides and halides, of which only three were free holes, it agreed with measurement on whether a carrier traps itself."}, "notes": ["A starting distortion around a single atom was calculated for Ba and Ge, and for no other element.", "Only a few of the crystal's bonds and sites were distorted, so a trap elsewhere isn't ruled out."], "values": {"trapping_energy_eV": 0.0}, "structure": {"cell": {"a": 7.66, "c": 8.54}, "sites": [["Ba", "2a", 0, 0, 0], ["Ba", "2c", 0, 0.5, 0.0287], ["Ge", "4e", 0.1666, 0.5, 0.6174], ["Ge", "4e", 0.3321, 0.5, 0.369], ["P", "8f", 0.2349, 0.2503, 0.7588]], "relaxed_in": "r²SCAN", "starting_structure": "a measured one from the Crystallography Open Database"}, "ground_state": {"method": "r²SCAN", "program": "our DFT code", "energy_above_hull_meV_per_atom": 0, "magnetic_order": "none"}, "notes_on_the_results": {"notes": ["The supercell has 60 atoms, and its images lie 10.8 Å apart. In that cell, at one mean-value k-point, away from Γ, VASP relaxed seven starting distortions with PBEsol, in which none bound the electron, and then the likeliest of them with r²SCAN. In r²SCAN, at that k-point, the undistorted cell's lowest empty orbital is 47% on Ge, 36% on Ba and 18% on P, counting only what lies within spheres about the atoms, which would miss much of it if it is s-like.", "No self-trapped electron was found. From the likeliest starting structure it spread too far to count as localised in both functionals, even when the forces that it exerts on the atoms were artificially increased. So the trapping energy is given as 0. A large polaron, wider than the cell, isn't ruled out.", "The remaining notes are on the crystal's structure and ground state.", "At its size, the gap in r²SCAN is typically 20 to 40% too narrow, by our tests, and can be under half the real one."]}, "run_times": {"this_property": ["Our DFT code, r²SCAN single point (20 atoms, 3×3×3 k-mesh): 14 s on 4 vCPUs (AMD EPYC).", "Our DFT code, r²SCAN DFPT Γ-point phonons, permittivity and Born charges with their ground state (20 atoms, 48 k-points, 192-point k-mesh for the density and further k-points of its own for the field's response): 12 min on 4 vCPUs (Intel Xeon 6975P-C)."]}}